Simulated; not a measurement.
{"formula": "Ag2CdGeTe3Se", "space_group": "Cm", "property": "dielectric response", "method": {"name": "r²SCAN perturbation theory for the field, and r²SCAN+rVV10 finite displacements for the vibrations, at 0 K", "program": "dft", "known_error": "In our tests against measurements, in r²SCAN, electronic permittivities were typically 5% off (81 crystals)."}, "notes": ["Those differ slightly, which adds to the error of any difference between the runs, and can by itself fail a check.", "The remaining notes are on the crystal's structure and ground state.", "The ground state's two gaps alone don't show whether spin–orbit coupling has inverted the bands.", "r²SCAN+rVV10 puts Cu's and Ag's filled d levels too high, so such a compound's gap is typically 0.6 to 1.1 eV too narrow, and can close.", "With spin–orbit coupling a gap in r²SCAN+rVV10 is usually too narrow, unless the bands are inverted, so it needn't be nearer the real one than the gap without."], "caution": "Some of these results are doubtful; see the notes after them.", "structure": {"cell": {"a": 8.714, "b": 8.848, "c": 7.561, "beta": 124.39}, "sites": [["Ag", "4b", 0, 0.2339, 0], ["Cd", "2a", 0.5094, 0, 0.4776], ["Ge", "2a", 0.0196, 0, 0.4802], ["Te", "2a", 0.6554, 0, 0.2217], ["Te", "4b", 0.1229, 0.234, 0.7317], ["Se", "2a", 0.1312, 0, 0.2537]], "relaxed_in": "r²SCAN+rVV10", "starting_structure": "a calculated one from the Open Quantum Materials Database"}, "values": {"static_permittivity": null, "electronic_permittivity": null, "ionic_permittivity": null, "refractive_index": null, "principal_refractive_indices": null, "birefringence": null, "reflectance_below_the_gap": null, "electronic_polarisability_Å3_per_formula_unit": null, "static_permittivity_tensor": null, "electronic_permittivity_tensor": null, "born_charges_e": null, "infrared_active_frequencies_cm-1": null, "permittivity_that_each_adds": null, "other_optical_frequencies_cm-1": null, "highest_polar_longitudinal_frequency_cm-1": null}, "ground_state": {"method": "r²SCAN+rVV10", "program": "dft", "energy_above_hull_meV_per_atom": 27, "magnetic_order": "none"}, "notes_on_the_results": {"notes": ["The numbers that follow are only as calculated, and are too unsure to count as results. In r²SCAN+rVV10 the least direct gap is only 0.29 eV, which is too small for us to rely on the response to a field.", "Electronic permittivity ε∞, with the ions held: 11.42 along b, and from 10.86 to 12.26 in the plane of a and c, with a mean of 11.52. Well below the gap and above the vibrations, the mean gives a refractive index of 3.393, and the birefringence is 0.206. The least direct gap is only 0.29 eV in r²SCAN, whose gaps are usually too narrow, so the electronic permittivity and the figures that follow from it may be too large. In our tests r²SCAN's ε∞ was 7% above measurement in GaAs, but 29% in Cu₂O, whose band edge has d states.", "Born charges in e, as means over directions: Ag +1.16, Cd +2.46 (principal values +1.79, +2.76 and +2.82), Ge +2.51, Te1 −1.59 (principal values −2.30, −1.47 and −1.01), Te2 −1.66 (principal values −2.54, −1.59 and −0.86), Se −2.36 (principal values −3.52, −1.98 and −1.59).", "Static permittivity, with the ions free and the cell held: 14.5 along b, and from 13.7 to 14.6 in the plane of a and c, with a mean of 14.2. Of the 2.73 that the ions add to the mean permittivity, 0.48 comes from the vibration at 115 cm⁻¹ (kinetic energy 36% Cd, 33% Ag and 22% Te), 0.38 from that at 141 cm⁻¹ (58% Te, 30% Cd and 11% Ag) and 0.26 from that at 214 cm⁻¹ (69% Ge and 22% Te). The lowest vibration that adds 0.1 or more is at 34 cm⁻¹ (64% Ag and 23% Te), and adds 0.11. The polar vibrations' mean frequency, weighted by what each adds and taken over inverse squares, is 98 cm⁻¹. That leaves out those under 34 cm⁻¹, which together add only 0.04.", "Optical vibrations at Γ, without the longitudinal shift, run from 23 to 245 cm⁻¹, and number 21. The lowest optical vibration's kinetic energy is 41% Ag, 35% Te and 21% Cd, and the highest one's 63% Ge and 31% Se. With the field that a long polar wave brings, the highest frequency in any direction is 254 cm⁻¹.", "Spin–orbit coupling may invert the bands, and these values, which leave it out, could then be far off."]}, "run_times": {"this_property": ["r²SCAN+rVV10 finite-difference Γ-point phonons with their ground state (8 atoms, 180 k-points): 4.8 min on 16 vCPUs (Intel Xeon).", "r²SCAN DFPT permittivity and Born charges with their ground state (8 atoms, 180 k-points, 10×10×10 k-mesh for the field's response in a reduced basis): 8.8 min on 16 vCPUs (AMD EPYC).", "r²SCAN DFPT permittivity and Born charges with their ground state (8 atoms, 720 k-points, further k-points of its own for the field's response): 4.4 min on 16 vCPUs (AMD EPYC).", "Together these used 4.8 vCPU-hours."]}}